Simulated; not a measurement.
{"fragment": "CH3C(CH2)OH", "formula": "C3H6O", "face": "Rh(111)", "about": "Part of a network of reactions for the thermal atomic layer deposition of Rh on itself. The slab was cut from the crystal at rev-vdW-DF2's lattice (a = 3.811 Å), and is 6.6 Å thick, with its lowest 50% of atoms held. In rev-vdW-DF2's tests of this slab with Cl, CO and an adatom, a finer k-mesh than the energies' moved an energy of adsorption by up to 0.01 eV (0.6%), a wider cell (where the site was the same) by 0.04 eV (2.1%), and more held layers by 0.06 eV (3.0%), where the percentages are of those energies' mean size. The clean slab has no moment in rev-vdW-DF2, but r²SCAN+rVV10 has a magnetic state that is 3 meV an atom lower, which isn't used.", "method": "Plane-wave PAW DFT. rev-vdW-DF2 made the structures and vibrations, from starts that learned potentials proposed, and r²SCAN+rVV10, optB88-vdW and RPBE are single points on those structures. optB88-vdW is close kin to rev-vdW-DF2, so their agreement shows little, and RPBE has no dispersion, so it binds large fragments too weakly. A star marks what is adsorbed. Each fragment is alone in its cell on a clean face, where a film that grows is crowded and rough. Energies are electronic, with no zero-point energy unless they say so. The slab is Rh64, with its lowest 32 atoms held, in a cell of 1.01 nm² by 25 Å, with a dipole correction. Its k-mesh is 2×2 shifted for structures and 3×3 shifted for energies, which are extrapolated from a Gaussian smearing of 0.2 eV. Each energy had a search for lower electronic states. rev-vdW-DF2's also tested for a magnet, and the other methods have spin only where it found one. Free molecules and solids were relaxed in rev-vdW-DF2 too, in cells and meshes of their own, and each method has one cutoff for them and the slab. Atoms count as bonded within 1.22 times the sum of their covalent radii plus 0.1 Å, and hollows of different stacking aren't told apart. Wavenumbers are with the slab held still, so by the reduced mass the stretch of a bond to one of its atoms is too low, by up to about half where that atom is much the lighter.", "search": "The learned potential PET-MAD relaxed 56 starts, which were made by docking it at random sites. It then tried 32 changes to the lowest. Another learned potential relaxed 96 more starts. DFT relaxed 5 of the proposed structures.", "known_errors": ["Against 9 binding energies of H, O and small molecules on Ru, Rh and Ir, derived from measurements, the mean absolute error was 0.33 eV (29% of the mean size) in rev-vdW-DF2, 0.49 (43%) in r²SCAN+rVV10, 0.33 (29%) in optB88-vdW and 0.29 (25%) in RPBE. In rev-vdW-DF2, all of them were too strong. RPBE's error is mostly that of NH₃ and two alkanes, which it binds too weakly or not at all. In rev-vdW-DF2, 7 differences between them of over 0.2 eV (0.61 on average) were 25% off, and 100% had the right sign. So rev-vdW-DF2 missed our pass mark (0.2 eV and 25%, with differences under 50% off and 85% right in sign). Trends between faces are barely tested. No measured case had a halogen, a precursor or a large ligand, or was on Mo or a compound.", "A random 75 early fragments were searched again, about three times as hard and from another seed. In rev-vdW-DF2 that found a state over 0.1 eV lower (3% of a mean formation energy) in 6 of them, by at most 0.8 eV. The larger ones among them had had about 50 to 65 starts on PET-MAD, where later ones have 112."], "adsorption_energy_eV": {"reaction": "CH3C(CH2)OH(g) → CH3C(CH2)OH*", "rev-vdW-DF2": -1.36, "r²SCAN+rVV10": -1.64, "optB88-vdW": -1.34, "RPBE": -0.1, "range": "1.54 eV, 139% of their mean size (0.30 eV without RPBE)", "signs": "agree"}, "formation_energy_eV": {"reaction": "3 CH4(g) + H2O(g) → CH3C(CH2)OH* + 4 H2(g)", "rev-vdW-DF2": 1.99, "r²SCAN+rVV10": 2.08, "optB88-vdW": 1.97, "RPBE": 3.62, "range": "1.65 eV, 68% of their mean size (0.11 eV without RPBE)", "signs": "agree"}, "desorption": {"about": "Whole, by detailed balance with an ideal gas, assuming that every collision sticks with no barrier, on 15 sites a nm². It may react sooner. The adsorbate's atoms vibrate harmonically on a rigid slab, with imaginary modes and those under 50 cm⁻¹ raised to that, which understates the entropy of what is loosely bound.", "°C": [200, 300, 400], "rev-vdW-DF2_zero_point_change_on_adsorbing_eV": -0.0, "free_energy_of_adsorption_at_10_Pa_eV": {"rev-vdW-DF2": [-0.01, 0.27, 0.55], "r²SCAN+rVV10": [-0.3, -0.02, 0.26], "optB88-vdW": [0.01, 0.28, 0.56]}, "log10_rate_constant_per_s": {"rev-vdW-DF2": [3.9, 6.4, 8.0], "r²SCAN+rVV10": [0.9, 3.8, 5.9], "optB88-vdW": [4.1, 6.5, 8.1], "range": [3.2, 2.7, 2.2]}, "unbound_at_this_structure_or_too_weakly_bound_for_a_rate_in": ["RPBE"]}, "in_rev-vdW-DF2": {"bonded": "C to 1 Rh (×2); O to 1 Rh", "bonds_to_the_slab_Å": {"C1–Rh(s)": [2.11], "C4–Rh(s)": [2.11], "O9–Rh(s)": [2.25]}, "own_bonds_Å": {"C1–C4": 1.48, "C4–C5": 1.51, "C4–O9": 1.46}, "bader_charge_e": -0.1, "bader_charges_e": {"C1": -0.11, "C4": 0.32, "C5": 0.02, "O9": -1.0}, "work_function_eV": {"clean": 5.43, "with_it": 4.7}, "d_band_centre_of_the_bonded_atoms_when_clean_eV": -1.77, "largest_move_of_a_slab_atom_Å": 0.14, "wavenumbers_cm-1": "97 106 117 197 249 275 333 443 460 540 576 626 734 910 947 968 1017 1073 1123 1280 1342 1375 1416 1423 2900 2919 2978 3001 3019 3462", "poses_and_their_eV_above_it_on_the_structures_mesh": [["C to 1 Rh (×2); O to 1 Rh", 0.0], ["C to 2 Rh; C to 1 Rh; O to 1 Rh", 0.02], ["C to 1 Rh (×2)", 0.05]], "structure_Å": "C1 0.00 0.00 2.07; H2 0.78 0.57 2.60; H3 -0.03 -1.05 2.41; C4 -1.33 0.64 2.09; C5 -2.35 0.17 3.11; H6 -3.33 0.66 2.97; H7 -1.98 0.39 4.13; H8 -2.51 -0.91 3.01; O9 -1.11 2.07 2.19; H10 -1.99 2.51 2.29; Rh(s) 0.70 0.16 0.08; Rh(s) -2.01 0.22 0.13; Rh(s) -0.67 2.56 0.04"}, "run_times": ["a search for a fragment's poses with the learned potential PET-MAD (74 atoms): 200 s on 16 vCPUs (AMD EPYC).", "relaxations with a learned potential, and not DFT (74 atoms): 15 s on one shared H100.", "rev-vdW-DF2 relaxation of a slab, 6 runs (64 to 74 atoms): 27 to 231 s each on 16 vCPUs (AMD EPYC).", "rev-vdW-DF2 single point on a slab, with a search for lower electronic states, 4 runs (64 to 74 atoms): 18 to 316 s each on 16 vCPUs (AMD EPYC).", "r²SCAN+rVV10 single point on a slab, with a search for lower electronic states, 2 runs (64 to 74 atoms): 101 to 144 s each on 16 vCPUs (AMD EPYC).", "optB88-vdW single point on a slab, with a search for lower electronic states, 2 runs (64 to 74 atoms): 40 to 49 s each on 16 vCPUs (AMD EPYC).", "RPBE single point on a slab, with a search for lower electronic states, 2 runs (64 to 74 atoms): 29 to 36 s each on 16 vCPUs (AMD EPYC).", "rev-vdW-DF2 force constants of an adsorbate by finite differences in the DFT code, 2 runs (74 atoms): 404 to 543 s each on 16 vCPUs (AMD EPYC)."]}